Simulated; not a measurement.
{"formula": "CuMg6ZnO8", "space_group": "P4/mmm", "property": "plasma frequency and Fermi velocity", "method": {"name": "r²SCAN+U (U = 3 eV on Cu)", "program": "The DFT code and BoltzTraP2 26.3.1", "known_error": "In our tests on 28 metals, its plasma frequencies missed the measured ones by 13% in the median and were mostly too high, most of all in the magnets Fe and FeSn, at 1.7 and 2.6 times the measured."}, "notes": ["BoltzTraP2 interpolated the bands from 198 irreducible k-points. The sums over the Fermi surface are at 300 K, without spin–orbit coupling. The plasma frequency is Drude's, unscreened. All electrons are taken to have one mean free path λ, which isn't calculated. Correlations that make electrons heavier are left out.", "These figures depend on the U, and this method can leave a real Mott insulator metallic.", "These are the figures of the magnetic order that is given, and can change much with that order.", "The remaining notes are on the crystal's structure and ground state.", "r²SCAN+U can choose the wrong magnetic order, or give one to a crystal that really has none."], "caution": "Some of these results are doubtful; see the notes after them.", "values": {"plasma_frequency_eV": 1.49, "rms_fermi_velocity_1e5_m_per_s": 4.42, "resistivity_times_mean_free_path_1e-16_ohm_m2": 102, "lowest_plasma_frequency_eV": 0.01, "highest_plasma_frequency_eV": 1.82, "resistivity_times_mean_free_path_along_best_axis_1e-16_ohm_m2": 67.7, "resistivity_times_mean_free_path_along_worst_axis_1e-16_ohm_m2": null}, "structure": {"cell": {"a": 4.235, "c": 8.349}, "sites": [["Cu", "1a", 0, 0, 0], ["Mg", "1c", 0.5, 0.5, 0], ["Mg", "1d", 0.5, 0.5, 0.5], ["Mg", "4i", 0, 0.5, 0.247], ["Zn", "1b", 0, 0, 0.5], ["O", "2e", 0, 0.5, 0.5], ["O", "2f", 0, 0.5, 0], ["O", "2g", 0, 0, 0.2458], ["O", "2h", 0.5, 0.5, 0.2503]], "relaxed_in": "r²SCAN+U (U = 3 eV on Cu)", "starting_structure": "a calculated one from the Materials Project"}, "ground_state": {"method": "r²SCAN+U", "program": "dft", "energy_above_hull_meV_per_atom": 35, "magnetic_order": "antiferromagnetic", "kind_of_order_is_decided_in_this_method": false}, "notes_on_the_results": {"notes": ["The plasma frequency is 1.82 eV in the ab plane and 0.01 along c, with a root mean square of 1.49. On their own k-mesh, these sums have 0.041 states per eV and atom at the Fermi level.", "The resistivity times λ is 67.7 × 10⁻¹⁶ Ω m² in the ab plane and over 100000 along c, with a harmonic mean of 102. A product of over 999 isn't given as a value, since it is only rough, and the k-mesh's noise can make it far too low.", "A plasma frequency under 0.2 eV may be mostly the k-mesh's noise.", "The remaining notes are on the crystal's structure and ground state.", "The magnetic order is undecided, since the lowest states are too close to rank with confidence.", "The Cu ions lie on a symmetry axis and, by a rough count from the net moment, may have their d level partly filled, and no run started from a Jahn–Teller distortion that alternates from ion to ion. So r²SCAN+U could have missed a gap that needs such a distortion, or an order of the orbitals or charges.", "The ground state's Fermi level lies about 0.8 eV below a gap of about 1.6 eV, with 2 holes between them for every 32 atoms.", "The crystal comes out as a metal with its U, which suits insulators: a U favours moments, and an order of charges or orbitals that would open a gap can be missed."]}, "run_times": {"this_property": ["r²SCAN+U single point with band energies, 5 runs (32 atoms, 726 k-points, spin-polarised): from 44 s (bands at 40 k-points) to 2.0 min (bands at 320 k-points) on 16 vCPUs (AMD EPYC), summing to 6.1 min.", "BoltzTraP2, band interpolation and Boltzmann transport, 3 runs (32 atoms, 6 bands): from 2 s (84 irreducible k-points) to 3 s (198 irreducible k-points) on 4 vCPUs (AMD EPYC), summing to 8 s.", "Together these used 99 vCPU-minutes."]}}